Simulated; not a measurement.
{"formula": "Na2SnF4", "space_group": "C2/c", "property": "relaxed structure and formation energy", "method": {"name": "r²SCAN", "program": "dft", "known_error": "On oxides and halides in our tests, it missed measured formation enthalpies by 0.07 eV per atom and volumes by 1% on average. Its competing phases and elements may have used any of our builds. Put on one zero, their energies agreed within 0.13 meV per atom in nine of ten, but about one magnetic run in fifty ended in another state."}, "notes": ["A learned potential took the relaxation's first steps, and DFT finished it. No distortion of lower symmetry was looked for, except any that an order of spins or orbitals brings, so the crystal may be unstable against one.", "The values with spin–orbit coupling rest on a further run, with no atom moved. All the others leave it out.", "The hull is built from a list of measured and predicted phases of these elements, in the same method. Most of those were relaxed by a learned potential and then loosely by DFT, which in a few left the potential's cell as it was.", "A label such as F1 counts that element's sites, in the structure's order.", "The formation energy is relative to bcc Na, grey Sn and F₂ molecules.", "Our list of phases has no other structure of this formula, so none was compared.", "The gap of a halide in r²SCAN is typically 25 to 35% too narrow, by our tests."], "structure": {"cell": {"a": 10.966, "b": 5.86, "c": 7.747, "beta": 121.09}, "sites": [["Na", "8f", 0.1747, 0.1178, 0.3061], ["Sn", "4e", 0, 0.5967, 0.25], ["F", "8f", 0.0332, 0.3113, 0.4345], ["F", "8f", 0.2253, 0.4975, 0.3649]], "relaxed_in": "r²SCAN", "before_relaxation": {"source": "a calculated one from the Alexandria database", "space_group": "C2/c", "cell": {"a": 10.962, "b": 6.74, "c": 7.876, "beta": 125.37}, "sites": [["Na", "8f", 0.188, 0.1554, 0.2912], ["Sn", "4e", 0, 0.5802, 0.25], ["F", "8f", 0.0356, 0.326, 0.4439], ["F", "8f", 0.2433, 0.4927, 0.3954]]}}, "values": {"formation_energy_eV_per_atom": -2.685, "energy_above_hull_meV_per_atom": 63, "cohesive_energy_eV_per_atom": 3.96, "band_gap_eV": 4.65, "gap_is_direct": false, "least_direct_gap_eV": 4.82, "density_g_per_cm3": 3.75, "volume_Å3_per_atom": 15.22, "magnetic_order": "none", "formation_energy_with_spin_orbit_eV_per_atom": -2.681, "band_gap_with_spin_orbit_eV": 4.64, "least_direct_gap_with_spin_orbit_eV": 4.8, "dimensions_of_bonding": 3, "is_polar": false, "nearest_neighbours_Å": {"Sn–F": 2.11, "Na–F": 2.23}, "neighbours": {"Na": "6 F at 2.23 to 2.80 Å", "Sn": "6 F (2 at 2.11, 2 at 2.23 and 2 at 2.70 Å)", "F1": "2 Sn at 2.11 and 2.70 Å and 3 Na (1 at 2.36, 1 at 2.51 and 1 at 2.80 Å)", "F2": "3 Na (1 at 2.23, 1 at 2.28 and 1 at 2.29 Å) and 1 Sn at 2.23 Å"}, "shortest_distances_of_other_pairs_Å": {"Na–Na": 3.0, "Na–Sn": 3.3}, "lowest_mixture_of_other_formulas": [{"formula": "Na4Sn3F10", "space_group": "C2/c", "share_of_atoms": 0.809, "formation_energy_eV_per_atom": -2.701, "structure_is_from": "the Materials Project"}, {"formula": "NaF", "space_group": "Fm-3m", "share_of_atoms": 0.191, "formation_energy_eV_per_atom": -2.951, "structure_is_from": "the Materials Project"}], "energy_above_that_mixture_meV_per_atom": 63}, "notes_on_the_results": {"notes": ["Through its 6 F, Na shares faces with 1 Na and 1 Sn, edges with 1 Na and 2 Sn, and corners with 6 Na (Na–F–Na 110 to 157°) and 2 Sn. Through its 6 F, Sn shares faces with 2 Na, edges with 4 Na and 2 Sn, and corners with 4 Na.", "No moments survive from a start with parallel spins.", "The band gap is indirect, from a point near k = (0.41, 0.32, −0.22) to the zone-boundary point k = (1, 0, 0). The least direct gap lies at the zone-boundary point k = (1, 0, 0). Here k is in the reciprocal axes of the conventional cell."]}, "run_times": {"relaxation_and_ground_state": ["The learned potential PET-MAD, first guess at the structure, which DFT may not use (14 atoms): 10 s on 4 vCPUs (AMD EPYC).", "r²SCAN single point, 3 runs (14 atoms): from 10 s (30 k-points) to 31 s (192 k-points) on 4 vCPUs (Intel Xeon), summing to 62 s.", "r²SCAN relaxation, 2 runs (14 atoms, 45 k-points): 6 s (2 steps) and 14 s (11 steps) on 16 vCPUs (Intel Xeon).", "r²SCAN single point with band energies (14 atoms, 45 k-points, bands at 89 k-points): 11 s on 16 vCPUs (Intel Xeon).", "r²SCAN single point with band energies (14 atoms, 45 k-points, bands at 20 k-points): 24 s on 4 vCPUs (Intel Xeon).", "r²SCAN+SOC single point with band energies (14 atoms, 30 k-points, bands at 12 k-points): 11 s on 16 vCPUs (Intel Xeon).", "Together these used 18 vCPU-minutes."]}}